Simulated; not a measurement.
{"formula": "Zn2AsAt", "space_group": "I-42d", "property": "refractive index and optical absorption", "method": {"name": "r²SCAN+rVV10 by independent particles, moved to HSE06's gap, without excitons, local fields, phonons or spin–orbit coupling", "program": "dft", "known_error": "In our tests on 54 crystals with direct gaps over 1.2 eV, it missed the refractive index measured below the gap by 3% on average, while Abbe numbers were about a quarter too high, and absorption near the edge was often only half the measured."}, "notes": ["If p, d or f levels of At form a band edge, spin–orbit coupling mixes them, which can shrink the spread between polarisations.", "The onsets share the error of HSE06's gap. We have no test against measurement on compounds of Po or At, and in our tests on 56 of Tl, Pb or Bi, HSE06 without spin–orbit coupling missed the measured gap by 0.5 eV on average, and was usually too wide.", "The remaining notes are on the crystal's structure and ground state.", "Nearly all the compounds of At from which the hull is built are copies of like elements' compounds, so a missing competing phase is likelier than usual.", "Spin–orbit coupling, left out unless a result names it, is strong in At. In our r²SCAN tests it raised four astatides' formation energies by 0.2 eV per At atom, lowered KAtF₄'s by as much, and narrowed the astatides' gaps by up to 0.9 eV.", "The ground state's two gaps alone don't show whether spin–orbit coupling has inverted the bands.", "The gap in r²SCAN+rVV10 is typically 20 to 30% too narrow, by our tests.", "With spin–orbit coupling a gap in r²SCAN+rVV10 is usually too narrow, unless the bands are inverted, so it needn't be nearer the real one than the gap without."], "caution": "Some of these results are doubtful; see the notes after them.", "structure": {"cell": {"a": 6.094, "c": 12.009}, "sites": [["Zn", "8d", 0.1673, 0.25, 0.125], ["As", "4a", 0, 0, 0], ["At", "4b", 0, 0, 0.5]], "relaxed_in": "r²SCAN+rVV10", "starting_structure": "a guess, made by putting other elements into another crystal's structure, with its cell estimated from like compounds, by learned potentials and a fit to DFT's volumes"}, "values": {"refractive_index_at_long_wavelengths": 2.77, "electronic_permittivity": 7.67, "refractive_index_at_589_nm": 3.11, "refractive_index_at_589_nm_by_polarisation": {"across c": 3.1, "along c": 3.12}, "birefringence_at_long_wavelengths": 0.032, "birefringence_at_589_nm": 0.021, "abbe_number": null, "onset_of_direct_absorption_at_1_per_μm_eV": 1.67, "onset_above_band_gap_eV": 0.06, "onset_of_direct_absorption_at_10_per_μm_eV": 2.99, "direct_absorption_at_589_nm_per_μm": 3.9, "efficiency_of_an_ideal_solar_cell_0.5_μm_thick_by_direct_absorption_percent": 27.4}, "ground_state": {"method": "r²SCAN+rVV10", "program": "dft", "energy_above_hull_meV_per_atom": 0, "magnetic_order": "none"}, "notes_on_the_results": {"notes": ["Every transition is moved up by 0.41 eV, which makes the least direct gap 1.61 eV, as in HSE06. That is also its band gap.", "The transition across r²SCAN+rVV10's least direct gap, at Γ, is allowed: its Kane energy 2|p|²/m is 9.55 eV, as a mean over polarisations (14 across c and 0.00 along c). That is summed over the 2 transitions within about 0.03 eV of the lowest.", "Some polarisation reaches 1 per μm at 1.64 eV, and at 1.88 eV all of them do, a spread of 0.23 eV. By axis, it is first reached at 1.64 eV across c and 1.88 eV along c.", "Up to 9 eV, the mean ε₂, smoothed by 0.1 eV, has a peak of 15 at 5.2 eV.", "Light of 589 nm lies above the direct gap, so the index there is the real part of a complex one, which we haven't tested and which can change fast with the wavelength. The mean index rises by 0.1297 from 656 to 486 nm, for an Abbe number of 16.2, which doesn't count, since the crystal absorbs at or near those wavelengths.", "Sunlight (AM1.5G) offers 25.2 mA/cm² above the band gap of 1.61 eV, of which a film 500 nm thick on a mirror, with no reflection at its front, absorbs 22.8. With only the radiative loss of a perfect absorber with that gap, a film's efficiency would be 27.4%.", "Spin–orbit coupling, which is left out, narrows the least direct gap by 0.52 eV, and may move the onsets by as much. The absorption at 589 nm could then be much stronger. A solar cell's efficiency could be far from this one."]}, "run_times": {"this_property": ["HSE06 single point with band energies (8 atoms, 75 k-points, bands at 2 k-points): 62 s on 16 vCPUs (Intel Xeon).", "r²SCAN+rVV10 single point with independent-particle optics, 2 runs (8 atoms, 75 k-points): 72 s (1 k-point for the optics, 13 empty bands) and 86 s (41 empty bands, k·p interpolation between the k-points) on 4 vCPUs.", "Together these used 27 vCPU-minutes."]}}